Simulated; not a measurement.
{"formula": "SnSbSe2", "space_group": "P2_1/m", "property": "phonon spectrum", "method": {"name": "harmonic phonons by finite displacements in r²SCAN+rVV10", "program": "Our DFT code for the forces and phonopy 4.13 for the interpolation, with our own scripts for the force constants and sums", "known_error": "In our tests of r²SCAN, 11 of 136 crystals with a measured structure had an imaginary mode, and in 7 crystals whose lowest mode was at 20i to 73i cm⁻¹, VASP's lay within 9 cm⁻¹ of it."}, "notes": ["The force constants are from frozen waves at 8 distinct wavevectors, on a superlattice that is at least 8 Å across.", "The electrons are smeared by 0.15 eV, which weakens any anomaly that comes from the Fermi surface.", "The zone's boundary is listed only where a wave doubles the cell.", "In a metal an imaginary mode can depend on the functional: in our test on a compound without moments, one of about 70i cm⁻¹ in r²SCAN was a real 75 in PBEsol.", "The k-points can move a metal's low modes far: in our tests a denser mesh raised one by half in one metal, and made a large imaginary one real in another.", "The dispersion's lines are in the reciprocal axes of the conventional cell, and run from Γ up to the wave that doubles the primitive cell. A point with * is interpolated, which is least sure for the lowest branches, and can make a real mode imaginary. On a superlattice under 10 Å across, a low mode with * can be off by half or more, as one was in our test of HfVGe.", "A negative frequency is an imaginary one.", "Wavevectors q are in the reciprocal axes of the conventional cell.", "The values leave out spin–orbit coupling."], "caution": "Some of these results are doubtful; see the notes after them.", "structure": {"cell": {"a": 4.987, "b": 4.081, "c": 11.06, "beta": 92.6}, "sites": [["Sn", "2e", 0.2072, 0.25, 0.0793], ["Sb", "2e", 0.3214, 0.25, 0.563], ["Se", "2e", 0.0589, 0.25, 0.3563], ["Se", "2e", 0.456, 0.25, 0.8531]], "relaxed_in": "r²SCAN+rVV10", "starting_structure": "a calculated one from the Alexandria database"}, "values": {"has_imaginary_modes": true, "most_imaginary_frequency_cm-1": -64, "most_imaginary_at": "q = (1/2, 0, 1/2)", "highest_frequency_cm-1": 217, "optical_frequencies_at_gamma_cm-1": [22, 31, 51, 65, 65, 75, 92, 94, 102, 106, 118, 122, 134, 136, 141, 149, 150, 176, 189, 204, 207], "frequencies_at_zone_boundary_cm-1": {"q = (1/2, 0, 1/2)": [-64, 8, 26, 36, 41, 51, 52, 56, 64, 66, 82, 88, 91, 95, 118, 124, 133, 135, 144, 148, 180, 194, 198, 209], "q = (1/2, 0, 0)": [-62, -17, 34, 40, 41, 48, 53, 56, 62, 62, 82, 91, 92, 95, 117, 124, 126, 133, 144, 148, 180, 195, 198, 207], "q = (0, 1/2, 1/2)": [-13, -13, 40, 40, 47, 47, 77, 77, 84, 84, 94, 94, 108, 108, 114, 114, 124, 124, 164, 164, 170, 170, 202, 202], "q = (0, 1/2, 0)": [-13, -13, 43, 43, 49, 49, 76, 76, 86, 86, 91, 91, 111, 111, 114, 114, 121, 121, 163, 163, 173, 173, 201, 201], "q = (0, 0, 1/2)": [16, 17, 22, 23, 42, 43, 56, 65, 75, 93, 94, 102, 104, 119, 123, 133, 137, 141, 149, 152, 178, 190, 204, 217], "q = (1/2, 1/2, 0)": [43, 43, 46, 46, 53, 53, 71, 71, 93, 93, 96, 96, 116, 116, 123, 123, 129, 129, 155, 155, 169, 169, 204, 204], "q = (1/2, 1/2, 1/2)": [45, 45, 51, 51, 58, 58, 64, 64, 94, 94, 96, 96, 116, 116, 125, 125, 132, 132, 155, 155, 170, 170, 204, 204]}, "dispersion_cm-1": {"(ζ, 0, 0)": {"ζ = 0": [0, 0, 0, 22, 31, 51, 65, 65, 75, 92, 94, 102, 106, 118, 122, 134, 136, 141, 149, 150, 176, 189, 204, 207], "ζ = 1/8*": [5, 13, 19, 26, 31, 49, 64, 64, 74, 80, 91, 102, 107, 113, 121, 132, 136, 141, 148, 149, 179, 188, 202, 208], "ζ = 1/4*": [-20, 22, 29, 36, 36, 46, 52, 59, 61, 74, 91, 95, 99, 103, 122, 128, 135, 140, 142, 149, 183, 189, 199, 208], "ζ = 3/8*": [-51, 15, 32, 38, 44, 46, 47, 56, 59, 68, 87, 91, 92, 96, 121, 126, 129, 134, 143, 148, 181, 195, 197, 207], "ζ = 1/2": [-62, -17, 34, 40, 41, 48, 53, 56, 62, 62, 82, 91, 92, 95, 117, 124, 126, 133, 144, 148, 180, 195, 198, 207]}, "(0, ζ, 0)": {"ζ = 0": [0, 0, 0, 22, 31, 51, 65, 65, 75, 92, 94, 102, 106, 118, 122, 134, 136, 141, 149, 150, 176, 189, 204, 207], "ζ = 1/8*": [5, 17, 28, 31, 33, 53, 60, 74, 76, 89, 93, 100, 107, 117, 120, 130, 135, 145, 148, 152, 174, 185, 203, 206], "ζ = 1/4*": [19, 29, 32, 37, 45, 57, 67, 74, 85, 89, 89, 91, 108, 115, 117, 123, 131, 132, 157, 160, 172, 175, 202, 204], "ζ = 3/8*": [20, 29, 37, 38, 50, 58, 59, 80, 83, 86, 93, 93, 109, 113, 117, 118, 121, 125, 161, 166, 169, 172, 201, 202], "ζ = 1/2": [-13, -13, 43, 43, 49, 49, 76, 76, 86, 86, 91, 91, 111, 111, 114, 114, 121, 121, 163, 163, 173, 173, 201, 201]}, "(0, 0, ζ)": {"ζ = 0": [0, 0, 0, 22, 31, 51, 65, 65, 75, 92, 94, 102, 106, 118, 122, 134, 136, 141, 149, 150, 176, 189, 204, 207], "ζ = 1/8*": [5, 5, 9, 22, 31, 52, 64, 65, 75, 92, 94, 102, 105, 118, 123, 134, 136, 141, 149, 150, 176, 189, 203, 209], "ζ = 1/4*": [9, 11, 18, 21, 30, 53, 59, 65, 75, 93, 94, 102, 105, 119, 123, 134, 137, 141, 149, 151, 177, 189, 203, 213], "ζ = 3/8*": [13, 17, 19, 25, 32, 51, 56, 65, 75, 93, 94, 102, 105, 119, 123, 133, 137, 141, 149, 151, 178, 190, 203, 216], "ζ = 1/2": [16, 17, 22, 23, 42, 43, 56, 65, 75, 93, 94, 102, 104, 119, 123, 133, 137, 141, 149, 152, 178, 190, 204, 217]}}, "density_of_states": {"bin_width_cm-1": 20, "percent_of_modes": [3, 9, 12, 10, 15, 11, 12, 7, 9, 3, 7], "percent_imaginary": 1.5}, "mean_frequency_cm-1": null, "zero_point_energy_meV_per_atom": null, "vibrational_entropy_J_per_K_mol_atoms": null, "isochoric_heat_capacity_J_per_K_mol_atoms": null}, "ground_state": {"method": "r²SCAN+rVV10", "program": "our DFT code", "energy_above_hull_meV_per_atom": 90, "magnetic_order": "none"}, "notes_on_the_results": {"notes": ["The imaginary modes weren't calculated again with more k-points, although too few can make one where the bands are steep.", "There are imaginary modes at 4 of the 8 wavevectors that were calculated. The lowest calculated mode is 64i cm⁻¹ at q = (1/2, 0, 1/2). It has 63% of its kinetic energy on Se and 35% on Sb, and moves the atoms mostly along b. Se moves furthest. So the crystal, as calculated, would distort at 0 K, unless zero-point motion prevents it. Heat can make such a structure stable, which harmonic phonons can't show.", "The sums over the modes don't count as values, since they need every mode to be real. With every imaginary mode, which is 1.5% of all, taken as a real one of the same size, the sums over the zone give a mean frequency of 104 cm⁻¹, a zero-point energy of 19.3 meV per atom, and at 298 K an entropy of 47.1 and a heat capacity of 24.3 J/(K·mol of atoms)."]}, "run_times": {"this_property": ["Our DFT code, r²SCAN+rVV10 single point, 65 runs: from 11 s (8 atoms, 480 k-points) to 2.2 min (16 atoms, 240 k-points) on 16 vCPUs, summing to 81 min.", "phonopy, phonon spectrum and thermal properties from given force constants (8 atoms): 2 s on 4 vCPUs (AMD EPYC).", "phonopy, phonon density of states from given force constants (8 atoms): 2 s on 4 vCPUs (AMD EPYC).", "phonopy, phonon dispersion from given force constants (8 atoms): 1 s on 4 vCPUs (AMD EPYC).", "Together these used 22 vCPU-hours."]}}